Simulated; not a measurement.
{"formula": "La4SnSiTe2", "space_group": "P2/m", "property": "relaxed structure and formation energy", "method": {"name": "r²SCAN+rVV10", "program": "dft"}, "notes": ["A learned potential took the relaxation's first steps, and DFT finished it. No distortion of lower symmetry was looked for, except any that an order of spins or orbitals brings, so the crystal may be unstable against one.", "The values with spin–orbit coupling rest on a further run, with no atom moved. All the others leave it out.", "The hull is built from a list of measured and predicted phases of these elements, in the same method. Most of those were relaxed by a learned potential and then loosely by DFT, which in a few left the potential's cell as it was.", "The states at the Fermi level are averaged over about 0.1 eV.", "A label such as La1 counts that element's sites, in the structure's order.", "Our list of phases has no other structure of this formula, so none was compared."], "structure": {"cell": {"a": 7.903, "b": 4.533, "c": 7.97, "beta": 109.13}, "sites": [["La", "2m", 0.2652, 0, 0.7721], ["La", "2n", 0.2535, 0.5, 0.2345], ["Sn", "1a", 0, 0, 0], ["Si", "1e", 0.5, 0.5, 0], ["Te", "1f", 0, 0.5, 0.5], ["Te", "1g", 0.5, 0, 0.5]], "relaxed_in": "r²SCAN+rVV10", "before_relaxation": {"source": "a calculated one from the Alexandria database", "space_group": "P2/m", "cell": {"a": 7.916, "b": 4.542, "c": 7.965, "beta": 109.17}, "sites": [["La", "2m", 0.2661, 0, 0.772], ["La", "2n", 0.2546, 0.5, 0.2354], ["Sn", "1a", 0, 0, 0], ["Si", "1e", 0.5, 0.5, 0], ["Te", "1f", 0, 0.5, 0.5], ["Te", "1g", 0.5, 0, 0.5]]}}, "values": {"formation_energy_eV_per_atom": -1.38, "energy_above_hull_meV_per_atom": 37, "cohesive_energy_eV_per_atom": 5.16, "band_gap_eV": 0.0, "states_at_fermi_level_per_eV_per_atom": 0.13, "unenhanced_sommerfeld_coefficient_mJ_per_K2_per_mol_of_atoms": 0.31, "density_g_per_cm3": 5.89, "volume_Å3_per_atom": 33.72, "magnetic_order": "none", "formation_energy_with_spin_orbit_eV_per_atom": -1.381, "band_gap_with_spin_orbit_eV": 0.0, "states_at_fermi_level_with_spin_orbit_per_eV_per_atom": 0.13, "dimensions_of_bonding": 3, "is_polar": false, "nearest_neighbours_Å": {"La–Si": 3.11, "La–Sn": 3.19, "La–Te": 3.27}, "neighbours": {"La1": "2 Si at 3.11 Å, 1 Sn at 3.19 Å and 3 Te (1 at 3.28 and 2 at 3.35 Å)", "La2": "1 Si at 3.11 Å, 2 Sn at 3.19 Å and 3 Te (2 at 3.27 and 1 at 3.36 Å)", "Sn": "6 La at 3.19 Å [octahedron, angles 86 to 94°]", "Si": "6 La at 3.11 Å [octahedron, angles 86 to 94°]", "Te1": "6 La (4 at 3.35 and 2 at 3.36 Å) [TeLa₆ octahedron, angles 85 to 95°]", "Te2": "6 La (4 at 3.27 and 2 at 3.28 Å) [TeLa₆ octahedron, angles 85 to 95°]"}, "lowest_mixture_of_other_formulas": [{"formula": "La3SiTe2", "space_group": "Fddd", "share_of_atoms": 0.75, "formation_energy_eV_per_atom": -1.576, "structure_is_from": "Alexandria"}, {"formula": "LaSn", "space_group": "Cmcm", "share_of_atoms": 0.25, "formation_energy_eV_per_atom": -0.943, "structure_is_from": "the Materials Project"}], "energy_above_that_mixture_meV_per_atom": 37}, "notes_on_the_results": {"notes": ["Through its 3 Te, each La shares edges with 3 La, and corners with 9 La (La–Te–La 85 to 180°). That count leaves out Sn and Si.", "The formation energy is relative to double hcp La, grey Sn, diamond Si and trigonal Te.", "No lower state came from starting with parallel spins.", "It has no gap, as the valence and conduction bands overlap, by at least 0.23 eV.", "With spin–orbit coupling it has no gap, as the valence and conduction bands overlap by at least 0.24 eV. Without it there is none, as they overlap by at least 0.23 eV. The two overlaps come from different k-points, so a change in them needn't all be the coupling's."], "on_the_method": {"known_error": "On compounds with a large volume per atom in our tests, it missed measured formation enthalpies by 0.06 eV per atom and volumes by 1.7% on average. Its competing phases and elements may have used any of our builds. Put on one zero, their energies agreed within 0.13 meV per atom in nine of ten, but about one magnetic run in fifty ended in another state."}}, "run_times": {"relaxation_and_ground_state": ["The learned potential PET-MAD, first guess at the structure, which DFT may not use (8 atoms): 10 s on 4 vCPUs (AMD EPYC).", "r²SCAN+rVV10 single point, 2 runs (8 atoms): 12 s (120 k-points, light settings) and 16 s (32 k-points, spin-polarised) on 4 vCPUs (AMD EPYC).", "r²SCAN+rVV10 single point, 3 runs (8 atoms): from 9 s (120 k-points, spin-polarised, light settings) to 12 s (336 k-points) on 16 vCPUs (AMD EPYC), summing to 31 s.", "r²SCAN+rVV10 relaxation (8 atoms, 128 k-points, 5 steps): 13 s on 16 vCPUs (AMD EPYC).", "r²SCAN+rVV10 single point with band energies, 3 runs (8 atoms, 168 k-points): from 6 s (bands at 29 k-points) to 15 s (bands at 261 k-points) on 16 vCPUs (AMD EPYC), summing to 30 s.", "r²SCAN+rVV10 single point with density of states (8 atoms, 80 k-points, 640-point k-mesh for the density of states): 13 s on 16 vCPUs (AMD EPYC).", "r²SCAN+rVV10+SOC single point with density of states (8 atoms, 80 k-points, 640-point k-mesh for the density of states): 49 s on 16 vCPUs (AMD EPYC).", "r²SCAN+rVV10+SOC single point with band energies (8 atoms, 80 k-points, bands at 15 k-points): 17 s on 16 vCPUs (AMD EPYC).", "Together these used 43 vCPU-minutes."]}}